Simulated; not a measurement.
{"formula": "Tl2MnGeTe4", "space_group": "I-42m", "property": "electronic permittivity and Born charges", "method": {"name": "HSE06 perturbation theory, with the ions held, on the structure from r²SCAN+rVV10, in its magnetic order and averaged over that order's domains", "program": "dft", "known_error": "In our tests of HSE06 on 15 magnetic insulators, beside four in which it gave no value or didn't finish, the electronic permittivity was typically 6% from the measured one, and no crystal's mean error was much over 10%, except in two compounds of Eu, whose values were 20 and 51% too high."}, "notes": ["The indices and the reflectance, at normal incidence, hold well below the gap and above the vibrations, and the polarisability is by Clausius and Mossotti's relation. A single permittivity is a mean over directions, and the single index and the reflectance follow from the mean electronic permittivity. The principal indices are listed lowest first, and the birefringence is their spread.", "Tensors have x along a and y in the plane of a and b, and a Born tensor is that of the atom at its site's listed position, with a row for each direction of the field.", "The structure's stability wasn't tested in HSE06.", "The values leave out spin–orbit coupling.", "The remaining notes are on the crystal's structure and ground state.", "Without a U, the gap in r²SCAN+rVV10 of a compound with moments on an open d shell can be several times too narrow.", "With spin–orbit coupling a gap in r²SCAN+rVV10 is usually too narrow, so it needn't be nearer the real one than the gap without.", "r²SCAN+rVV10 can choose the wrong magnetic order, or give one to a crystal that really has none."], "caution": "Some of these results are doubtful; see the notes after them.", "structure": {"cell": {"a": 8.46, "c": 6.931}, "sites": [["Tl", "4c", 0, 0.5, 0], ["Mn", "2a", 0, 0, 0], ["Ge", "2b", 0, 0, 0.5], ["Te", "8i", 0.1711, 0.1711, 0.265]], "relaxed_in": "r²SCAN+rVV10", "starting_structure": "a measured one from the Crystallography Open Database"}, "values": {"electronic_permittivity": 11.0, "refractive_index": 3.32, "principal_refractive_indices": [3.301, 3.301, 3.368], "birefringence": 0.067, "reflectance_below_the_gap": 0.289, "electronic_polarisability_Å3_per_formula_unit": 45.6, "electronic_permittivity_tensor": [[10.9, 0, 0], [0, 10.9, 0], [0, 0, 11.3]], "born_charges_e": [{"site": "Tl", "mean": 2.5, "tensor": [[2.85, 0, 0], [0, 2.6, 0], [0, 0, 2.05]]}, {"site": "Mn", "mean": 2.1, "tensor": [[1.5, 0, 0], [0, 1.5, 0], [0, 0, 3.32]]}, {"site": "Ge", "mean": 2.43, "tensor": [[2.19, 0, 0], [0, 2.19, 0], [0, 0, 2.91]]}, {"site": "Te", "mean": -2.38, "tensor": [[-2.28, 0.15, -0.26], [0.15, -2.28, -0.26], [-0.16, -0.16, -2.58]]}]}, "ground_state": {"method": "r²SCAN+rVV10", "program": "dft", "energy_above_hull_meV_per_atom": 0, "magnetic_order": "antiferromagnetic"}, "notes_on_the_results": {"notes": ["Those differ slightly, which adds to the error of any difference between the runs, and can by itself fail a check.", "The field's first k-mesh was too coarse, so HSE06's response is from a finer one.", "Where the gap without exact exchange is narrow or closed, as it is here, HSE06's electronic permittivity can be far off.", "The remaining notes are on the crystal's structure and ground state.", "A non-collinear magnetic order, of which none was calculated, is likely to be lower.", "In its magnetic order, a distortion shifts atoms by up to 0.02 Å, which is averaged out in the structure that is given."]}, "run_times": {"this_property": ["HSE06 single point (16 atoms, 18 k-points, spin-polarised): 3.5 min on 16 vCPUs (Intel Xeon).", "HSE06 DFPT permittivity and Born charges with their ground state (16 atoms, 18 k-points, spin-polarised): 1.7 h on 32 vCPUs (Intel Xeon).", "PBEsol+U single point, 4 runs (16 atoms, spin-polarised): from 16 s (16 k-points, light settings) to 24 s (24 k-points) on 4 vCPUs, summing to 81 s.", "PBEsol+U single point (16 atoms, 96 k-points, spin-polarised): 24 s on 16 vCPUs (Intel Xeon).", "PBEsol+U search for the lowest filling of the orbitals, 2 runs (16 atoms, 9 k-points, spin-polarised, light settings): 22 to 43 s each on 4 vCPUs.", "PBEsol+U single point with band energies, 3 runs (16 atoms, 96 k-points, spin-polarised): from 35 s (bands at 16 k-points) to 60 s (bands at 44 k-points) on 16 vCPUs (Intel Xeon), summing to 2.5 min.", "HSE06 DFPT permittivity and Born charges with their ground state (16 atoms, 75 k-points, further k-points of its own for the field's response, spin-polarised): 4.5 h on 32 vCPUs (Intel Xeon).", "Together these used 201 vCPU-hours."]}}